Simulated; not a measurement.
{"formula": "FeGa2S4", "space_group": "P-3m1", "property": "relaxed structure and formation energy", "method": {"name": "r²SCAN+rVV10", "program": "dft", "known_error": "On layered crystals in our tests, it missed measured formation enthalpies by 0.08 eV per atom and volumes by 1.9% on average. Its competing phases and elements may have used any of our builds. Put on one zero, their energies agreed within 0.13 meV per atom in nine of ten, but about one magnetic run in fifty ended in another state."}, "notes": ["The hull is built from a list of measured and predicted phases of these elements, in the same method. Most of those were relaxed by a learned potential and then loosely by DFT, which in a few left the potential's cell as it was.", "In our tests the cohesive energies of 22 transition metals missed by 0.4 eV per atom on average, and a compound carries its elements' errors in proportion.", "A label such as S1 counts that element's sites, in the structure's order.", "A real form can lie above another if it is made at high pressure or temperature. DFT can also misrank two forms, as r²SCAN puts rutile above anatase, and hcp Co above bcc.", "Its gap is called direct or indirect in the zone of the magnetic cell, which is 4 times as large as the crystal's primitive cell and folds its bands.", "Without a U, the gap in r²SCAN+rVV10 of a compound with moments on an open d shell can be several times too narrow.", "r²SCAN+rVV10 can choose the wrong magnetic order, or give one to a crystal that really has none."], "structure": {"cell": {"a": 3.638, "c": 12.181}, "sites": [["Fe", "1a", 0, 0, 0], ["Ga", "2d", "1/3", "2/3", 0.2864], ["S", "2d", "1/3", "2/3", 0.1059], ["S", "2d", "1/3", "2/3", 0.6305]], "relaxed_in": "r²SCAN+rVV10", "before_relaxation": {"source": "a measured one from the Crystallography Open Database", "space_group": "P-3m1", "cell": {"a": 3.654, "c": 12.056}, "sites": [["Fe", "1a", 0, 0, 0], ["Ga", "2d", "1/3", "2/3", 0.2908], ["S", "2d", "1/3", "2/3", 0.1073], ["S", "2d", "1/3", "2/3", 0.6306]]}}, "values": {"formation_energy_eV_per_atom": -0.724, "energy_above_hull_meV_per_atom": 27, "cohesive_energy_eV_per_atom": 4.05, "band_gap_eV": 0.65, "gap_is_direct": false, "least_direct_gap_eV": 0.75, "density_g_per_cm3": 3.85, "volume_Å3_per_atom": 19.95, "magnetic_order": "antiferromagnetic", "kind_of_order_is_decided_in_this_method": true, "net_moment_μB_per_formula_unit": 0.0, "dimensions_of_bonding": 2, "is_polar": false, "nearest_neighbours_Å": {"Ga–S": 2.2, "Fe–S": 2.46}, "neighbours": {"Fe": "6 S at 2.46 Å [FeS₆ octahedron, angles 85 to 95°]", "Ga": "4 S (1 at 2.20 and 3 at 2.33 Å) [GaS₄ tetrahedron, angles 103 to 116°]", "S1": "1 Ga at 2.20 Å and 3 Fe at 2.46 Å", "S2": "3 Ga at 2.33 Å"}, "shortest_distances_of_other_pairs_Å": {"Fe–Fe": 3.64, "Ga–Ga": 3.64}, "lowest_mixture_of_other_formulas": [{"formula": "Ga2S3", "space_group": "Cc", "share_of_atoms": 0.714, "formation_energy_eV_per_atom": -0.816, "structure_is_from": "the Materials Project"}, {"formula": "FeS", "space_group": "P4/nmm", "share_of_atoms": 0.286, "formation_energy_eV_per_atom": -0.532, "structure_is_from": "the Materials Project"}], "energy_above_that_mixture_meV_per_atom": 10}, "measured": ["Measured at an unlisted temperature: a = 3.654 Å and c = 12.056 Å (Dogguy-Smiri et al., Materials Research Bulletin 15, 861, 1980; COD 1524268). The relaxed volume is 0.1% larger. In the measured cell, the relaxed fractional coordinates put every atom within 0.06 Å of its measured place.", "The measured Weiss temperature is −160 K, from the magnetic susceptibility (quoted by Zhao et al., arXiv:1208.2914, 2012).", "Measured: volume 19.91 Å³/atom (diffraction)."], "notes_on_the_results": {"notes": ["DFT reaches this structure both by itself and after a learned potential has taken the relaxation's first steps. No distortion of lower symmetry was looked for, except any that an order of spins or orbitals brings, so the crystal may be unstable against one.", "Through its 6 S, Fe shares edges with 6 Fe, and corners with 6 Ga. Through its 4 S, Ga shares corners with 3 Fe and 6 Ga (Ga–S–Ga 103°).", "The strongest bonds, judged by their lengths, form layers, and the shortest contact between those is S–S at 3.81 Å.", "The formation energy is relative to ferromagnetic bcc Fe, α-Ga and orthorhombic S₈.", "The crystal lies 27 meV per atom above another structure of this formula, one from our own calculations in space group P-42m. That structure has a formation energy of −0.751 eV per atom and 20.6 Å³ per atom, and is listed with 7 atoms in its primitive cell. On its own mesh of k-points, that structure's gap is 0.8 eV in r²SCAN+rVV10 (a full calculation may find another magnetic order, and a gap that differs by about 1 eV).", "In its magnetic order, a distortion shifts atoms by up to 0.07 Å, which is averaged out in the structure that is given. Before that averaging, Fe has 6 S at 2.43 to 2.50 Å."]}, "run_times": {"relaxation_and_ground_state": ["r²SCAN+rVV10 single point, 7 runs (7 atoms): from 4 s (144 k-points, light settings) to 11 s (400 k-points, spin-polarised) on 4 vCPUs (AMD EPYC), summing to 52 s.", "r²SCAN+rVV10 single point, 7 runs (spin-polarised, light settings): from 5 s (14 atoms, 72 k-points) to 14 s (28 atoms, 36 k-points) on 16 vCPUs (AMD EPYC), summing to 62 s.", "r²SCAN+rVV10 relaxation, 9 runs: from 5 s (7 atoms, 144 k-points, spin-polarised, 2 steps) to 50 s (28 atoms, 144 k-points, spin-polarised, 2 steps) on 16 vCPUs (AMD EPYC), summing to 2.7 min.", "r²SCAN+rVV10 relaxation, 2 runs (7 atoms): 10 s (98 k-points, spin-polarised, 4 steps) and 10 s (144 k-points, 9 steps) on 4 vCPUs (AMD EPYC).", "r²SCAN+rVV10 single point with band energies, 2 runs (28 atoms, 144 k-points, spin-polarised): 56 s (bands at 53 k-points) and 98 s (bands at 97 k-points) on 16 vCPUs (AMD EPYC).", "Together these used 1.8 vCPU-hours."]}}